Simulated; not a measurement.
{"formula": "C24H32N6NiO12", "space_group": "P-1", "property": "electric field gradients and quadrupole couplings", "method": {"name": "r²SCAN+rVV10", "program": "our DFT code", "known_error": "In our tests on 74 crystals, none a known magnet or with a U, 83 quadrupole couplings lay typically 10% from the measured ones, but small ones can be far off, and in four salts with nearly degenerate d orbitals Fe's Mössbauer splittings were mostly 1.6 to 3 times too large."}, "notes": ["The gradients are for atoms at rest. Vzz is the tensor's principal value of largest size. A coupling is the size of eQVzz/h, for the isotope's tabulated quadrupole moment Q (Stone, IAEA, INDC(NDS)-0833, 2021). A site's number counts its element's sites in the structure's order.", "The gradient at Ni is less sure than the known error says. In our repeats of gradients over 0.3 × 10²¹ V/m² that passed our other checks, our DFT code's and VASP's sizes differed by over a quarter at 17 of 48 sites of Ni and 12 of 44 of Ir, against 4% of all others.", "The gradients are those of the magnetic state, whose order, uneven filling of the orbitals or slight distortion can give a site a gradient or an asymmetry that the structure's symmetry forbids. Where it makes a site's atoms differ, the largest is given. An NQR line leaves out the hyperfine field of that order, which would split it.", "Our tests had no ²H, and no ¹⁴N in a molecule. Where water or a CH₃, NH₃ or NH₄ group turns, a measured coupling is an average, and can be far smaller.", "The remaining notes are on the crystal's structure and ground state.", "Without a U, the gap in r²SCAN+rVV10 of a compound with moments on an open d shell can be several times too narrow.", "r²SCAN+rVV10 can choose the wrong magnetic order, or give one to a crystal that really has none."], "caution": "Some of these results are doubtful; see the notes after them.", "values": {"sites": {"N1": {"Vzz_1e21_V_per_m2": -9.45, "asymmetry": 0.01, "Vzz_axis": "at 74° to its shortest bond (to C)", "isotope": "14N", "quadrupole_coupling_size_MHz": 4.67, "highest_NQR_line_MHz": 3.51}, "N2": {"Vzz_1e21_V_per_m2": -6.73, "asymmetry": 0.51, "Vzz_axis": "at 89° to the line to its nearest atom, an H", "isotope": "14N", "quadrupole_coupling_size_MHz": 3.32, "highest_NQR_line_MHz": 2.91}, "N3": {"Vzz_1e21_V_per_m2": -4.1, "asymmetry": 0.75, "Vzz_axis": "at 89° to the line to its nearest atom, an H", "isotope": "14N", "quadrupole_coupling_size_MHz": 2.03, "highest_NQR_line_MHz": 1.9}, "H1": {"Vzz_1e21_V_per_m2": 2.76, "asymmetry": 0.03, "isotope": "2H", "quadrupole_coupling_size_MHz": 0.19, "highest_NQR_line_MHz": 0.144}, "H2": {"Vzz_1e21_V_per_m2": 2.72, "asymmetry": 0.09, "isotope": "2H", "quadrupole_coupling_size_MHz": 0.188, "highest_NQR_line_MHz": 0.145}, "H3": {"Vzz_1e21_V_per_m2": 2.64, "asymmetry": 0.08, "isotope": "2H", "quadrupole_coupling_size_MHz": 0.183, "highest_NQR_line_MHz": 0.141}, "H4": {"Vzz_1e21_V_per_m2": 2.62, "asymmetry": 0.1, "isotope": "2H", "quadrupole_coupling_size_MHz": 0.181, "highest_NQR_line_MHz": 0.14}, "H5": {"Vzz_1e21_V_per_m2": 2.76, "asymmetry": 0.05, "isotope": "2H", "quadrupole_coupling_size_MHz": 0.191, "highest_NQR_line_MHz": 0.145}, "H6": {"Vzz_1e21_V_per_m2": 2.73, "asymmetry": 0.04, "isotope": "2H", "quadrupole_coupling_size_MHz": 0.189, "highest_NQR_line_MHz": 0.143}, "H7": {"Vzz_1e21_V_per_m2": 2.67, "asymmetry": 0.08, "isotope": "2H", "quadrupole_coupling_size_MHz": 0.185, "highest_NQR_line_MHz": 0.142}, "H8": {"Vzz_1e21_V_per_m2": 2.89, "asymmetry": 0.07, "isotope": "2H", "quadrupole_coupling_size_MHz": 0.2, "highest_NQR_line_MHz": 0.153}, "H9": {"Vzz_1e21_V_per_m2": 2.83, "asymmetry": 0.1, "isotope": "2H", "quadrupole_coupling_size_MHz": 0.195, "highest_NQR_line_MHz": 0.151}, "H10": {"Vzz_1e21_V_per_m2": 2.62, "asymmetry": 0.07, "isotope": "2H", "quadrupole_coupling_size_MHz": 0.181, "highest_NQR_line_MHz": 0.139}, "H11": {"Vzz_1e21_V_per_m2": 2.15, "asymmetry": 0.11, "isotope": "2H", "quadrupole_coupling_size_MHz": 0.149, "highest_NQR_line_MHz": 0.116}, "H12": {"Vzz_1e21_V_per_m2": 2.72, "asymmetry": 0.09, "isotope": "2H", "quadrupole_coupling_size_MHz": 0.188, "highest_NQR_line_MHz": 0.145}, "H13": {"Vzz_1e21_V_per_m2": 2.81, "asymmetry": 0.22, "isotope": "2H", "quadrupole_coupling_size_MHz": 0.195, "highest_NQR_line_MHz": 0.157}, "H14": {"Vzz_1e21_V_per_m2": 2.43, "asymmetry": 0.21, "isotope": "2H", "quadrupole_coupling_size_MHz": 0.168, "highest_NQR_line_MHz": 0.135}, "H15": {"Vzz_1e21_V_per_m2": 2.84, "asymmetry": 0.09, "isotope": "2H", "quadrupole_coupling_size_MHz": 0.196, "highest_NQR_line_MHz": 0.151}, "H16": {"Vzz_1e21_V_per_m2": 2.96, "asymmetry": 0.21, "isotope": "2H", "quadrupole_coupling_size_MHz": 0.204, "highest_NQR_line_MHz": 0.164}, "Ni": {"Vzz_1e21_V_per_m2": 0.78, "asymmetry": 0.98, "isotope": "61Ni", "quadrupole_coupling_size_MHz": 3.06, "highest_NQR_line_MHz": 1.76}, "C1": {"Vzz_1e21_V_per_m2": 3.0, "asymmetry": 0.25}, "C2": {"Vzz_1e21_V_per_m2": 0.96, "asymmetry": 0.6}, "C3": {"Vzz_1e21_V_per_m2": 3.79, "asymmetry": 0.41}, "C4": {"Vzz_1e21_V_per_m2": 2.64, "asymmetry": 0.4}, "C5": {"Vzz_1e21_V_per_m2": 3.82, "asymmetry": 0.78}, "C6": {"Vzz_1e21_V_per_m2": 4.2, "asymmetry": 0.16}, "C7": {"Vzz_1e21_V_per_m2": 3.8, "asymmetry": 0.29}, "C8": {"Vzz_1e21_V_per_m2": 2.56, "asymmetry": 0.25}, "C9": {"Vzz_1e21_V_per_m2": 1.94, "asymmetry": 0.25}, "C10": {"Vzz_1e21_V_per_m2": 1.55, "asymmetry": 0.73}, "C11": {"Vzz_1e21_V_per_m2": -3.49, "asymmetry": 0.64}, "C12": {"Vzz_1e21_V_per_m2": -2.76, "asymmetry": 0.85}, "O1": {"Vzz_1e21_V_per_m2": -11.2, "asymmetry": 0.65, "isotope": "17O", "quadrupole_coupling_size_MHz": 6.94, "highest_NQR_line_MHz": 1.95}, "O2": {"Vzz_1e21_V_per_m2": 10.1, "asymmetry": 0.87, "isotope": "17O", "quadrupole_coupling_size_MHz": 6.25, "highest_NQR_line_MHz": 1.69}, "O3": {"Vzz_1e21_V_per_m2": -12.6, "asymmetry": 0.48, "isotope": "17O", "quadrupole_coupling_size_MHz": 7.77, "highest_NQR_line_MHz": 2.24}, "O4": {"Vzz_1e21_V_per_m2": -14.6, "asymmetry": 0.05, "isotope": "17O", "quadrupole_coupling_size_MHz": 9.04, "highest_NQR_line_MHz": 2.71}, "O5": {"Vzz_1e21_V_per_m2": 12.8, "asymmetry": 0.26, "isotope": "17O", "quadrupole_coupling_size_MHz": 7.91, "highest_NQR_line_MHz": 2.34}, "O6": {"Vzz_1e21_V_per_m2": -11.1, "asymmetry": 0.81, "isotope": "17O", "quadrupole_coupling_size_MHz": 6.85, "highest_NQR_line_MHz": 1.87}}}, "structure": {"cell": {"a": 8.443, "b": 8.703, "c": 9.613, "alpha": 85.36, "beta": 67.56, "gamma": 86.84}, "sites": [["N", "2i", 0.1203, 0.103, 0.1253], ["N", "2i", 0.4796, 0.209, 0.7049], ["N", "2i", 0.483, 0.7559, 0.5467], ["H", "2i", -0.0191, 0.4693, 0.6614], ["H", "2i", 0.0371, 0.7976, 0.6714], ["H", "2i", 0.0251, 0.3186, 0.0793], ["H", "2i", 0.076, 0.0368, 0.3554], ["H", "2i", 0.109, 0.3337, 0.7195], ["H", "2i", 0.1329, 0.3552, 0.5265], ["H", "2i", 0.2157, 0.2604, 0.939], ["H", "2i", 0.2258, 0.5307, 0.83], ["H", "2i", 0.2918, 0.5742, 0.3616], ["H", "2i", 0.3323, 0.0214, 0.1824], ["H", "2i", 0.3313, 0.5788, 0.0675], ["H", "2i", 0.3753, 0.0559, -0.0119], ["H", "2i", 0.3813, 0.1352, 0.7259], ["H", "2i", 0.4214, 0.1645, 0.4768], ["H", "2i", 0.4493, 0.7252, 0.7715], ["H", "2i", 0.4778, 0.7712, 0.2121], ["Ni", "1a", 0, 0, 0], ["C", "2i", 0.0064, 0.0883, 0.287], ["C", "2i", 0.1096, 0.4162, 0.6276], ["C", "2i", 0.1543, 0.0028, 0.6807], ["C", "2i", 0.1496, 0.2618, 0.0611], ["C", "2i", 0.2462, 0.3634, 0.1209], ["C", "2i", 0.2387, 0.5379, 0.5985], ["C", "2i", 0.256, 0.843, 0.0773], ["C", "2i", 0.2801, 0.0117, 0.0953], ["C", "2i", 0.2823, 0.5832, 0.717], ["C", "2i", 0.3172, 0.6084, 0.4568], ["C", "2i", 0.405, 0.6903, 0.6875], ["C", "2i", 0.4409, 0.7208, 0.4302], ["O", "2i", 0.1315, 0.8107, 0.0454], ["O", "2i", 0.1889, 0.0344, 0.7935], ["O", "2i", 0.2447, 0.0368, 0.5466], ["O", "2i", 0.2669, 0.337, 0.2392], ["O", "2i", 0.2956, 0.4865, 0.0282], ["O", "2i", 0.3675, 0.7462, 0.0908]], "relaxed_in": "r²SCAN+rVV10", "starting_structure": "a measured one from the Crystallography Open Database"}, "ground_state": {"method": "r²SCAN+rVV10", "program": "our DFT code", "energy_above_hull_meV_per_atom": 148, "magnetic_order": "ferromagnetic", "kind_of_order_is_decided_in_this_method": false}, "notes_on_the_results": {"notes": ["By Löwdin's projections, N1's p orbital along the axis of Vzz holds 1.64 electrons, and the two across it 1.15 each on average; N2's p orbital along the axis of Vzz holds 1.65 electrons, and the two across it 1.30 each on average; N3's p orbital along the axis of Vzz holds 1.47 electrons, and the two across it 1.26 each on average. These counts move charge from anions to cations, so they compare only between sites with like neighbours, and to about 0.03 electron. In our tests such counts followed large changes of a gradient, but not always those of about 10%.", "Where the asymmetry is near 1, Vzz's sign and axis say little.", "The remaining notes are on the crystal's structure and ground state.", "Its volume ends 6% smaller than in the measured structure from which it began. The calculation leaves out thermal and zero-point expansion.", "The magnetic order is undecided, since the lowest states are too close to rank with confidence. The spins lie 8.4 Å or more apart and hardly couple, so they would be paramagnetic at all but the lowest temperatures."]}, "run_times": {"this_property": ["Our DFT code, r²SCAN+rVV10 single point with electric field gradients (75 atoms, 72 k-points, spin-polarised): 86 s on 16 vCPUs (AMD EPYC).", "Our DFT code, r²SCAN+rVV10 single point (75 atoms, 72 k-points, spin-polarised): 3.1 min on 16 vCPUs (Intel Xeon).", "Together these used 72 vCPU-minutes."]}}